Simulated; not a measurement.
{"material": "amorphous Si₀.₆Al₀.₄O₁.₈ on Ge", "family": "amorphous insulators on silicon, germanium and other cubic channels", "design": {"channel": "Ge", "host": "Si", "guest": "Al", "share": 0.4, "nitrogen": 0}, "what": "one cell of amorphous Si₀.₆Al₀.₄O₁.₈", "formula": "Al16O72Si24", "method": "Quenched from the melt with the learned potential PET-MAD, which also gave the vibrations, and relaxed with its cell in r²SCAN (our DFT code). The gap with vibrations is from one snapshot, so its difference from the gap at rest is noisy. A gap is at Γ. It passes over one filled level for every 20 anions, and up to as many empty ones that are spread over fewer than ten atoms. The optical permittivity is from r²SCAN in VASP.", "check_against_measurements": {"summary": "This method failed its check, against internal photoemission from one group on 12 channels and photoemission from seven groups on silicon. Between channels, a change in the insulator's conduction edge over the channel's valence edge was 0.68 eV off (root mean square), where 0.5 was allowed and predicting no change gives 0.70. A change of insulator was 0.69 eV off for electrons, against 0.64, and 0.87 for holes, against 0.92. Without silica, both were about twice as far off as predicting no change. Against internal photoemission, the conduction edges of insulators other than silica lay 0.5 eV too low on silicon, on average, and 0.5 eV too high on germanium. Barriers for holes were 0.7 eV too high on average, and Al₂O₃'s and HfO₂'s on silicon 0.9 to 2.3 eV too high. Nine of the alloy channels weren't compared, SiGe among them. The channel's gap, which the barrier for electrons subtracts, is unchecked, as are the density, the permittivity and the bonds.", "properties": {}}, "caveats": ["By our own rule, a cell is partly crystallised if its cations' strongest Bragg peak is over half a perfect crystal's. Glassy ones have 0.15 to 0.4 of it, and some lie between.", "The hybrid's gaps of these glasses can miss those of real films by about 2 eV either way. Silica's is 9.9 eV against a measured 8.9 (Afanas'ev and Stesmans, 2000)."], "quench_ps": 13.8, "partly_crystallised": false, "density_g_cm3": 2.461, "optical_permittivity_zz": 2.32, "gap_ev": {"r2scan": 5.278, "hse06": 6.39, "dielectric_dependent_pbe0": 9.02, "dielectric_dependent_pbe0_with_vibrations": 8.722}, "cations": {"Al": {"anions_around": 4.312, "median_bond_angstrom": 1.797}, "Si": {"anions_around": 4.042, "median_bond_angstrom": 1.615}}, "largest_force_left_ev_angstrom": 0.023, "structure_from_learned_potential": {"lattice_angstrom": [[11.506, 0.0, 0.0], [0.0, 11.506, 0.0], [0.0, 0.0, 11.506]], "sites_fractional": [["O", 0.0064, 0.6009, 0.8446], ["O", 0.9837, 0.0856, 0.4961], ["O", 0.1062, 0.806, 0.8287], ["Si", 0.1293, 0.5725, 0.3711], ["Al", 0.1432, 0.9661, 0.793], ["O", 0.1833, 0.4505, 0.7968], ["O", 0.8516, 0.9043, 0.1787], ["Si", 0.3912, 0.7771, 0.1932], ["Al", 0.2608, 0.4212, 0.9347], ["O", 0.2172, 0.2728, 0.6456], ["Al", 0.8938, 0.3261, 0.6819], ["O", 0.461, 0.6667, 0.2468], ["O", 0.2417, 0.5387, 0.0232], ["Al", 0.4853, 0.1027, 0.6791], ["Al", 0.987, 0.1663, 0.371], ["Al", 0.6118, 0.3369, 0.0183], ["Si", 0.7171, 0.9465, 0.7132], ["O", 0.3496, 0.8602, 0.2971], ["Si", 0.7489, 0.6703, 0.6747], ["O", 0.6283, 0.7934, 0.9428], ["O", 0.652, 0.5854, 0.6165], ["O", 0.2196, 0.9226, 0.4653], ["Si", 0.2594, 0.9754, 0.588], ["Si", 0.164, 0.2574, 0.1194], ["O", 0.4292, 0.1427, 0.8272], ["O", 0.1413, 0.6223, 0.6627], ["O", 0.2364, 0.0314, 0.8861], ["Al", 0.9652, 0.3988, 0.2702], ["O", 0.4402, 0.9325, 0.9118], ["O", 0.4791, 0.8454, 0.1131], ["O", 0.8963, 0.8003, 0.9109], ["O", 0.7278, 0.0844, 0.2446], ["O", 0.8853, 0.2887, 0.355], ["O", 0.6327, 0.654, 0.4037], ["O", 0.7179, 0.4527, 0.0047], ["Si", 0.8338, 0.0403, 0.1663], ["Si", 0.022, 0.7256, 0.9113], ["O", 0.3786, 0.1132, 0.0487], ["O", 0.8331, 0.0785, 0.0279], ["O", 0.2897, 0.2684, 0.1991], ["O", 0.282, 0.7401, 0.1156], ["Al", 0.7167, 0.4604, 0.847], ["O", 0.1397, 0.9375, 0.2461], ["O", 0.0574, 0.6754, 0.4377], ["O", 0.1268, 0.2219, 0.4199], ["O", 0.6139, 0.0043, 0.0368], ["Si", 0.3675, 0.0526, 0.9219], ["Si", 0.2538, 0.9548, 0.3321], ["O", 0.3008, 0.0844, 0.3328], ["O", 0.1457, 0.602, 0.2321], ["Si", 0.2776, 0.3767, 0.7087], ["O", 0.5024, 0.1776, 0.2327], ["O", 0.8699, 0.4757, 0.1874], ["O", 0.5917, 0.0013, 0.7011], ["O", 0.4923, 0.4969, 0.4673], ["Al", 0.7587, 0.7226, 0.9329], ["Al", 0.6961, 0.0875, 0.9468], ["O", 0.3385, 0.4644, 0.621], ["Al", 0.1063, 0.1917, 0.5795], ["O", 0.6617, 0.2461, 0.3788], ["O", 0.6689, 0.7745, 0.2308], ["Si", 0.0731, 0.0123, 0.148], ["O", 0.8096, 0.9946, 0.6242], ["O", 0.3636, 0.3535, 0.8251], ["O", 0.7655, 0.9895, 0.846], ["O", 0.8689, 0.797, 0.4098], ["O", 0.9923, 0.0019, 0.7936], ["O", 0.5701, 0.4059, 0.8594], ["O", 0.8102, 0.3605, 0.7987], ["O", 0.4617, 0.328, 0.0569], ["Si", 0.186, 0.6395, 0.1027], ["Si", 0.5082, 0.2804, 0.8172], ["Si", 0.6417, 0.1992, 0.248], ["Si", 0.6235, 0.5407, 0.4846], ["O", 0.6824, 0.2766, 0.1403], ["O", 0.9622, 0.085, 0.2281], ["Al", 0.9119, 0.9657, 0.9214], ["Si", 0.7659, 0.318, 0.4403], ["O", 0.9852, 0.203, 0.6773], ["Al", 0.2687, 0.2285, 0.3575], ["O", 0.3448, 0.3337, 0.4268], ["Al", 0.1323, 0.7683, 0.676], ["O", 0.0223, 0.9556, 0.033], ["O", 0.8034, 0.6501, 0.0557], ["O", 0.0182, 0.8293, 0.5961], ["Al", 0.9459, 0.0516, 0.6432], ["Si", 0.5444, 0.8895, 0.9995], ["O", 0.7507, 0.6137, 0.8115], ["Si", 0.0709, 0.5298, 0.7387], ["O", 0.5288, 0.2505, 0.6818], ["O", 0.0745, 0.6991, 0.0374], ["O", 0.26, 0.5497, 0.424], ["O", 0.7151, 0.8033, 0.7055], ["O", 0.6501, 0.5478, 0.1967], ["O", 0.8658, 0.6641, 0.5957], ["O", 0.1513, 0.1197, 0.1123], ["Si", 0.9522, 0.7414, 0.5074], ["O", 0.0611, 0.31, 0.1937], ["O", 0.0464, 0.462, 0.3774], ["O", 0.8019, 0.2869, 0.5674], ["Si", 0.766, 0.5308, 0.1159], ["Si", 0.3565, 0.4609, 0.4799], ["Al", 0.799, 0.8156, 0.2831], ["O", 0.2449, 0.8719, 0.6851], ["O", 0.1918, 0.3056, 0.9948], ["O", 0.3775, 0.046, 0.5919], ["Si", 0.4134, 0.2198, 0.1321], ["O", 0.1526, 0.0533, 0.6446], ["O", 0.6178, 0.2148, 0.9127], ["O", 0.9934, 0.4421, 0.6682], ["O", 0.7231, 0.4526, 0.4377], ["Si", 0.6, 0.6596, 0.2669]]}, "structure_after_r2scan": {"lattice_angstrom": [[11.402, 0.304, -0.158], [0.304, 11.81, -0.286], [-0.158, -0.286, 11.328]], "sites_fractional": [["O", 0.0098, 0.6062, 0.8449], ["O", 0.9727, 0.0983, 0.4951], ["O", 0.1091, 0.8041, 0.8363], ["Si", 0.1433, 0.5658, 0.3672], ["Al", 0.1381, 0.9597, 0.7956], ["O", 0.1914, 0.4451, 0.8073], ["O", 0.8385, 0.912, 0.1871], ["Si", 0.3933, 0.7826, 0.1822], ["Al", 0.2828, 0.407, 0.954], ["O", 0.2176, 0.2628, 0.6482], ["Al", 0.9004, 0.3355, 0.6905], ["O", 0.4643, 0.6701, 0.2258], ["O", 0.2521, 0.5326, 0.0327], ["Al", 0.4803, 0.0908, 0.6684], ["Al", 0.9836, 0.1708, 0.3696], ["Al", 0.6, 0.3523, 0.0134], ["Si", 0.7208, 0.9423, 0.702], ["O", 0.3558, 0.8584, 0.2977], ["Si", 0.7524, 0.6685, 0.6785], ["O", 0.6326, 0.7986, 0.946], ["O", 0.6505, 0.5882, 0.6246], ["O", 0.2103, 0.9203, 0.4576], ["Si", 0.2471, 0.9659, 0.5877], ["Si", 0.1579, 0.247, 0.1091], ["O", 0.4325, 0.1319, 0.8172], ["O", 0.1523, 0.6129, 0.6731], ["O", 0.2348, 0.0353, 0.8788], ["Al", 0.9685, 0.394, 0.2609], ["O", 0.4411, 0.9341, 0.9045], ["O", 0.475, 0.8565, 0.1098], ["O", 0.8952, 0.8007, 0.9144], ["O", 0.73, 0.1097, 0.2423], ["O", 0.8891, 0.3008, 0.354], ["O", 0.5998, 0.6583, 0.4184], ["O", 0.698, 0.4714, 0.0068], ["Si", 0.8308, 0.0441, 0.1681], ["Si", 0.0259, 0.7283, 0.9154], ["O", 0.3824, 0.125, 0.0382], ["O", 0.8274, 0.0752, 0.0279], ["O", 0.28, 0.2622, 0.2], ["O", 0.2835, 0.7443, 0.1018], ["Al", 0.7098, 0.4692, 0.8476], ["O", 0.1462, 0.941, 0.2375], ["O", 0.057, 0.652, 0.4447], ["O", 0.1248, 0.216, 0.4218], ["O", 0.6099, 0.0089, 0.0388], ["Si", 0.3681, 0.0555, 0.9114], ["Si", 0.2573, 0.9549, 0.3311], ["O", 0.3041, 0.0796, 0.3362], ["O", 0.1662, 0.6189, 0.2403], ["Si", 0.2773, 0.3656, 0.7136], ["O", 0.5018, 0.1978, 0.228], ["O", 0.8757, 0.4733, 0.1761], ["O", 0.5913, 0.9892, 0.6754], ["O", 0.4987, 0.4793, 0.4802], ["Al", 0.764, 0.7246, 0.9402], ["Al", 0.6868, 0.0856, 0.948], ["O", 0.3403, 0.4456, 0.6288], ["Al", 0.1018, 0.1881, 0.5832], ["O", 0.6623, 0.2729, 0.3784], ["O", 0.6607, 0.7825, 0.2545], ["Si", 0.0754, 0.0141, 0.1418], ["O", 0.816, 0.9904, 0.6214], ["O", 0.37, 0.3372, 0.8274], ["O", 0.7573, 0.9892, 0.8413], ["O", 0.8706, 0.782, 0.4083], ["O", 0.9868, 0.001, 0.7953], ["O", 0.5706, 0.3986, 0.8511], ["O", 0.8165, 0.3745, 0.8083], ["O", 0.4394, 0.342, 0.0521], ["Si", 0.1955, 0.6415, 0.1052], ["Si", 0.5113, 0.2713, 0.8092], ["Si", 0.6405, 0.2227, 0.2456], ["Si", 0.6181, 0.5446, 0.4893], ["O", 0.6708, 0.2982, 0.1388], ["O", 0.9631, 0.0845, 0.2257], ["Al", 0.9056, 0.9634, 0.918], ["Si", 0.7711, 0.3379, 0.4399], ["O", 0.984, 0.2058, 0.6875], ["Al", 0.2667, 0.222, 0.3599], ["O", 0.3483, 0.3237, 0.4266], ["Al", 0.136, 0.7564, 0.6822], ["O", 0.0179, 0.9498, 0.031], ["O", 0.8034, 0.6559, 0.0671], ["O", 0.0165, 0.8116, 0.6017], ["Al", 0.9451, 0.0594, 0.6447], ["Si", 0.5438, 0.8955, 0.9997], ["O", 0.7527, 0.6174, 0.8166], ["Si", 0.081, 0.5268, 0.7454], ["O", 0.5287, 0.2321, 0.6729], ["O", 0.0758, 0.6973, 0.0434], ["O", 0.2717, 0.5421, 0.4316], ["O", 0.7243, 0.8028, 0.702], ["O", 0.6641, 0.5594, 0.2146], ["O", 0.8662, 0.6528, 0.5949], ["O", 0.1519, 0.1117, 0.0983], ["Si", 0.9512, 0.7252, 0.5103], ["O", 0.0448, 0.291, 0.1773], ["O", 0.0758, 0.4518, 0.3484], ["O", 0.8062, 0.3084, 0.5694], ["Si", 0.7664, 0.5392, 0.119], ["Si", 0.3628, 0.4467, 0.4873], ["Al", 0.7985, 0.8185, 0.2842], ["O", 0.236, 0.8668, 0.6836], ["O", 0.194, 0.3022, 0.9929], ["O", 0.3638, 0.0323, 0.5925], ["Si", 0.4064, 0.2313, 0.1269], ["O", 0.1377, 0.0469, 0.6433], ["O", 0.61, 0.2157, 0.9159], ["O", 0.0025, 0.4402, 0.6723], ["O", 0.7308, 0.4714, 0.4357], ["Si", 0.5972, 0.6689, 0.2773]]}, "run_times": ["r²SCAN and HSE06 on the channel's crystal in our DFT code (8 atoms): 44 s on 16 vCPUs (Intel Xeon).", "melt, quench and vibrations of the glass with PET-MAD, 6 runs (112 atoms): 2,626 to 3,510 s each on 4 vCPUs (AMD EPYC).", "r²SCAN relaxation of the glass in our DFT code, 6 runs (112 atoms): 91 to 248 s each on 16 vCPUs (AMD EPYC, Intel Xeon).", "levels of the glass in our DFT code, once with HSE06 and twice with dielectric-dependent PBE0, 6 runs (112 atoms): 170 to 353 s each on 16 vCPUs (AMD EPYC, Intel Xeon).", "melt and quench of the insulator on the channel with PET-MAD, 10 runs (244 atoms): 674 to 1,602 s each on 16 vCPUs (AMD EPYC, Intel Xeon).", "r²SCAN relaxation of the stack in our DFT code, 10 runs (244 atoms): 196 to 440 s each on 16 vCPUs (AMD EPYC, Intel Xeon)."]}